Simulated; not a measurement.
{"property": "energy of a planar fault", "host": "AlAs", "host_structure": "zinc-blende", "fault": "coherent twin boundary on (1 1 1)", "condition": "10×10²⁰ free electrons per cm³", "series": ["The coherent twin boundary on (1 1 1) in zinc-blende AlAs, by free carriers"], "definition": "The energy is the excess over the perfect crystal, for each unit of the fault's area. The twin is a rotated one, which keeps the crystal's polarity. The carriers have a uniform background of opposite charge in place of dopants, in the neutral crystal's lattice. The smearing weakens their binding, and a deep level can draw only on the carriers of this short cell.", "method": "r²SCAN, with plane waves and PAW, in a periodic cell of 44 atoms with no vacuum, and two boundaries in its 72 Å. The stacking defines the structure, so none was searched for. The atoms and the cell relaxed along the normal, keeping the threefold symmetry. The plane waves faded out smoothly about a cutoff of 390 eV, with Gaussian smearing of 0.1 eV, and energies are taken to zero width. It was relaxed on 13×13×1 k-points, and its energy is on 25×25×2. The DFT code's search for lower electronic states ran on each final structure, and included magnetic ones. HSE06, PBEsol and LDA repeated it as single points on r²SCAN's structures, at 300, 300 and 300 eV. The structures were scaled by 0.999 for PBEsol and 0.991 for LDA, which brings the pure host to that functional's own volume. HSE06 took the coarser mesh, and its energies add r²SCAN's change from that to the finer one. There is no spin–orbit coupling, and no vibration or temperature. Neighbours are listed out to 3.00 Å, or to 1.22 times the nearest one's distance if that is more.", "known_errors": "Against measured intrinsic, I2 and single Shockley faults in 20 semiconductors, the median error was 10% (6 mJ/m²) in r²SCAN, 11% in HSE06, 18% in PBEsol and 29% in LDA. r²SCAN missed by a factor of 1.7 to 4.6 in ZnO, where it was low, and in GaN, InN, BeO, ZnS and ZnSe, where it was high. Other stackings' energies weren't checked. Cells half as long again moved 14 faults' energies by 1.2 mJ/m² (0.5%) on average, and at most by 9 (2.5%). The effect of strain or of carriers hasn't been checked against measurements.", "fault_energy_mJ_per_m2": {"r2SCAN": 30.1, "HSE06": 29.4, "PBEsol": 24.7, "LDA": 26.0}, "agreement": "The methods agree on the sign. They span 5.4, or 20% of their mean size.", "at_the_fault_r2SCAN": {"energy_for_each_cell_of_the_plane_meV": 26.3, "area_of_that_cell_ang2": 13.96, "on_the_coarser_mesh_mJ_per_m2": 30.0, "expansion_along_the_normal_ang": 0.01, "layers_by_cubic_or_hexagonal_stacking": "ccccchcccccccccchccccc", "nearest_inequivalent_atoms": [{"element": "As", "height_ang": -5.33, "stacking": "cubic", "neighbours_ang": "4 Al at 2.458", "bader_charge_e": -2.14}, {"element": "Al", "height_ang": -4.52, "stacking": "cubic", "neighbours_ang": "3 As at 2.457, 1 As at 2.462", "bader_charge_e": 2.1}, {"element": "As", "height_ang": -2.06, "stacking": "cubic", "neighbours_ang": "4 Al at 2.461", "bader_charge_e": -2.14}, {"element": "Al", "height_ang": -1.23, "stacking": "hexagonal", "neighbours_ang": "3 As at 2.460, 1 As at 2.468", "bader_charge_e": 2.09}, {"element": "As", "height_ang": 1.23, "stacking": "hexagonal", "neighbours_ang": "3 Al at 2.461, 1 Al at 2.468", "bader_charge_e": -2.13}, {"element": "Al", "height_ang": 2.06, "stacking": "cubic", "neighbours_ang": "4 As at 2.461", "bader_charge_e": 2.09}, {"element": "As", "height_ang": 4.52, "stacking": "cubic", "neighbours_ang": "4 Al at 2.460", "bader_charge_e": -2.14}, {"element": "Al", "height_ang": 5.34, "stacking": "cubic", "neighbours_ang": "4 As at 2.459", "bader_charge_e": 2.1}]}, "perfect_crystal_r2SCAN": {"space_group": "F-43m (216)", "unstrained_cell_to_which_the_indices_refer": {"a_ang": 5.679, "b_ang": 5.679, "c_ang": 5.679, "alpha": 90.0, "beta": 90.0, "gamma": 90.0}, "bulk_modulus_at_fixed_shape_and_sites_GPa": 76, "unstrained_gap_eV": 1.81, "atoms": [{"element": "As", "neighbours_ang": "4 Al at 2.459", "bader_charge_e": -2.14}, {"element": "Al", "neighbours_ang": "4 As at 2.459", "bader_charge_e": 2.1}]}, "structure_r2SCAN": {"space_group": "P6_3mc (186)", "cell_ang": [[4.016, 0.0, 0.0], [2.008, 3.478, 0.0], [0.0, 0.0, 72.151]], "atoms_ang": ["Al 0.000 0.000 -0.010", "As 0.000 0.000 2.449", "Al 4.016 2.318 3.268", "As 4.016 2.318 5.728", "Al 2.008 1.159 6.546", "As 2.008 1.159 9.006", "Al 0.000 0.000 9.824", "As 0.000 0.000 12.284", "Al 4.016 2.318 13.099", "As 4.016 2.318 15.560", "Al 2.008 1.159 16.383", "As 2.008 1.159 18.851", "Al 4.016 2.318 19.675", "As 4.016 2.318 22.135", "Al 0.000 0.000 22.956", "As 0.000 0.000 25.412", "Al 2.008 1.159 26.231", "As 2.008 1.159 28.688", "Al 4.016 2.318 29.508", "As 4.016 2.318 31.967", "Al 0.000 0.000 32.787", "As 0.000 0.000 35.246", "Al 2.008 1.159 36.065", "As 2.008 1.159 38.525", "Al 4.016 2.318 39.344", "As 4.016 2.318 41.803", "Al 0.000 0.000 42.622", "As 0.000 0.000 45.082", "Al 2.008 1.159 45.899", "As 2.008 1.159 48.359", "Al 4.016 2.318 49.174", "As 4.016 2.318 51.636", "Al 0.000 0.000 52.459", "As 0.000 0.000 54.927", "Al 4.016 2.318 55.751", "As 4.016 2.318 58.210", "Al 2.008 1.159 59.032", "As 2.008 1.159 61.487", "Al 0.000 0.000 62.306", "As 0.000 0.000 64.764", "Al 4.016 2.318 65.584", "As 4.016 2.318 68.042", "Al 2.008 1.159 68.863", "As 2.008 1.159 71.321"]}, "notes_on_the_results": {"doubts": ["In HSE06 the DFT code warned of excitonic_instability. That is a numerical caution on a cell with little or no gap, and not a finding."]}, "run_times": ["r²SCAN relaxation of the perfect crystal, in the DFT code (2 atoms): 7 s on 8 vCPUs (AMD EPYC).", "r²SCAN relaxation of a fault, with single points of it and of the perfect crystal, in the DFT code (44 atoms): 510 s on 16 vCPUs (AMD EPYC).", "HSE06 single points on r²SCAN's structures, in the DFT code (44 atoms): 736 s on 32 vCPUs (AMD EPYC).", "PBEsol search for the perfect crystal's volume, in the DFT code (2 atoms): 4 s on 8 vCPUs (AMD EPYC).", "PBEsol single points on r²SCAN's structures, in the DFT code (44 atoms): 657 s on 16 vCPUs (Intel Xeon).", "LDA search for the perfect crystal's volume, in the DFT code (2 atoms): 10 s on 8 vCPUs (Intel Xeon).", "LDA single points on r²SCAN's structures, in the DFT code (44 atoms): 369 s on 16 vCPUs (Intel Xeon)."]}